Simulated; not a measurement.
{"material": "amorphous Al₆₂Hf₃₈ oxynitride with 19% N", "nominal_atomic_percent": {"Al": 24.38, "Hf": 14.94, "N": 11.53, "O": 49.15}, "how_its_cells_were_made": "The learned potential PET-MAD-S 1.6 cooled 6 melts of about 100 atoms (starting temperature 3800 to 4400 K) at 85 to 97 K/ps, with its pressure corrected to DFT's, to 45% of their starting temperature, and then to 300 K in a few ps. VASP, in r²SCAN+rVV10 without spin, then relaxed each glass's atoms and volume at 0 K. Springs kept the hot anions from pairing. So fast a quench leaves more disorder than a real glass has, and the composition may really crystallise or unmix.", "cell": "Number 3 of 6. One cell's values scatter about the glass's.", "atoms_in_the_cell": {"Al": 24, "Hf": 15, "N": 12, "O": 48}, "structure": {"method": "A learned potential's quench, last relaxed in r²SCAN+rVV10 by our DFT code.", "cubic_cell_side_angstrom": 10.535, "positions_angstrom": {"Al": [[1.43, 0.75, 5.22], [5.35, 4.54, 1.77], [2.28, 5.22, 7.01], [6.19, 8.91, 5.46], [2.4, 8.53, 2.63], [4.4, 4.61, 4.85], [9.83, 5.63, 6.27], [2.8, 3.19, 0.08], [7.0, 5.27, 4.65], [7.68, 7.98, 3.21], [4.64, 1.45, 5.5], [0.02, 9.88, 9.42], [4.72, 7.2, 3.13], [10.37, 8.11, 1.34], [8.24, 1.14, 8.59], [10.0, 0.05, 6.64], [1.05, 8.47, 5.7], [9.72, 5.13, 1.11], [0.11, 3.23, 3.77], [2.16, 6.29, 0.96], [6.74, 6.84, 0.57], [8.76, 8.21, 8.7], [10.51, 3.59, 8.51], [3.62, 9.22, 5.03]], "Hf": [[10.49, 2.24, 0.51], [2.64, 1.15, 8.41], [5.99, 9.28, 8.93], [6.9, 6.24, 7.38], [5.7, 9.88, 2.24], [2.91, 8.51, 8.58], [7.62, 3.93, 9.9], [10.1, 10.38, 3.11], [3.04, 2.15, 2.98], [8.11, 2.71, 5.92], [1.45, 5.89, 3.89], [4.08, 5.82, 9.29], [5.22, 2.97, 8.04], [7.99, 2.47, 2.72], [5.51, 1.78, 0.55]], "N": [[0.98, 9.44, 1.98], [6.79, 2.07, 9.32], [6.73, 3.44, 1.17], [3.0, 6.69, 2.52], [6.15, 4.84, 8.7], [4.25, 2.88, 4.39], [9.77, 3.99, 10.16], [6.25, 7.8, 2.05], [9.2, 1.96, 4.36], [0.13, 9.93, 5.09], [0.41, 6.37, 1.65], [4.01, 2.23, 9.62]], "O": [[3.05, 0.45, 4.65], [1.07, 1.65, 3.72], [8.1, 5.75, 0.76], [2.14, 8.2, 4.36], [9.76, 3.62, 2.17], [1.37, 2.66, 9.23], [0.58, 4.7, 7.3], [10.13, 9.22, 7.79], [5.09, 10.25, 5.66], [8.14, 4.9, 6.2], [9.87, 8.45, 10.19], [9.81, 0.94, 9.56], [2.82, 7.49, 10.35], [0.97, 1.13, 6.9], [3.64, 4.41, 7.84], [4.88, 7.81, 4.89], [9.08, 8.67, 2.45], [7.83, 6.72, 4.35], [2.84, 5.35, 5.34], [5.25, 5.81, 0.52], [4.81, 7.58, 8.61], [5.69, 5.33, 5.9], [2.48, 6.64, 7.96], [5.81, 10.12, 0.23], [9.36, 1.12, 1.7], [1.74, 4.02, 3.24], [8.95, 2.99, 7.9], [2.48, 9.08, 6.61], [7.19, 3.62, 4.16], [7.87, 9.9, 8.84], [3.72, 1.87, 6.96], [8.47, 0.82, 6.83], [7.18, 7.58, 9.53], [1.73, 10.06, 9.33], [4.19, 10.13, 8.5], [7.05, 9.43, 4.02], [0.4, 6.87, 5.64], [6.18, 2.23, 6.36], [6.74, 1.03, 2.3], [4.06, 3.38, 1.48], [5.33, 5.4, 3.39], [1.78, 2.25, 1.18], [8.9, 6.68, 7.71], [2.58, 4.92, 10.44], [10.35, 4.69, 4.73], [6.75, 8.29, 6.99], [4.22, 0.84, 1.93], [4.03, 9.08, 3.02]]}}, "density": {"method": "The volume that VASP's r²SCAN+rVV10 gave after the learned potential's quench.", "known_error": "It was 4% from the measured density (root mean square) in 45 oxide glasses and dense films.", "g_per_cm3": 6.05}, "thermal_conductivity": {"method": "Calculated by the harmonic theory of Allen and Feldman, in r²SCAN+rVV10 without spin, by our plane-wave PAW DFT code. That relaxed the cell's atoms again at its volume, to 0.003 eV/Å, and found its force constants by perturbation theory, at 500 eV and Γ. They were interpolated to 4×4×4 wavevectors, with the long-ranged forces of the Born charges. A mode's diffusivity sums its couplings to the others by the heat flux, and we gave that sum's delta function a Gaussian's standard deviation of 1.4 meV, which is four spacings of the lower half of the modes. The modes have Bose–Einstein statistics, and the structure is frozen at every temperature. Anharmonicity, the long free paths of sound waves, any electrons' heat and a film's interfaces are left out.", "known_error": "It usually reads low, and it failed its check on films. For about 55 bulk oxide glasses at room temperature, it gave a median 0.8 of the measured value, and 0.65 to 1.1 for eight in ten. About a quarter of those were measured as diffusivities, which we multiplied by our own heat capacities. For 19 oxide and nitride films the median was 0.8 too, but that range was 0.5 to 1.6, and it predicted the changes between one laboratory's films no better than assuming none. In–Zn and In–Ga–Zn oxides read 0.45 to 0.75, and no oxide of Hf or Zr could be checked. Other temperatures are nearly unchecked, and the cold values can be much lower still, as Si₃N₄'s was at 100 K.", "at_300_k_w_per_m_k": 0.904, "along_x_y_and_z_at_300_k_w_per_m_k": [0.94, 0.892, 0.88], "by_temperature_w_per_m_k": {"100 K": 0.361, "150 K": 0.55, "200 K": 0.702, "250 K": 0.818, "300 K": 0.904, "400 K": 1.02, "500 K": 1.08, "600 K": 1.12}}, "dielectric_response": {"method": "Perturbation theory in r²SCAN+rVV10 by our DFT code, on a shifted 2×2×2 mesh, with the ions' part from the harmonic modes at Γ. One soft mode can dominate that part in a cell.", "known_error": "These weren't themselves checked against measurements. In 356 oxide cells both constants were a median 2% above those of a method in VASP, whose static constant erred by about 25% against measured oxides. That one was 1.6 to 1.8 times too high for five of nine films with much La or Zr, and only 0.4 to 0.6 of the four highest measured constants, those of Nb₂O₅, SrTa₂O₆, LaLuO₃ and a bismuth borate.", "electronic_dielectric_constant": 3.85, "static_dielectric_constant": 12.2, "mean_born_charges_e": {"Al": 2.82, "Hf": 4.57, "N": -2.61, "O": -2.19}}, "run_times": ["r²SCAN+rVV10 relaxation, perturbation theory with a field and Allen–Feldman sums in our DFT code (99 atoms): 500 s on 16 vCPUs (AMD EPYC)."]}